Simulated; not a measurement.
{"series": "adsorption of a growth species, as the face changes (reaction: InCl(g) → InCl*; crystal: GaAs; cover: none)", "what_changes": "the face", "about": "These values are gathered from the members' own records, and the series may have further members that aren't given here. A pair of members is compared in the methods that have both. The methods disagree on it if two put it in opposite orders, each by more than any stated margin, and it's otherwise too close to tell if one is within that margin. Signs are counted likewise. A percentage is null where the mean size is within the margin. Agreement between methods doesn't show that they're right.", "quantities": [{"quantity": "the adsorption energy, in eV", "methods_and_checks": ["Plane-wave PAW DFT on slabs in the DFT code, with no zero-point terms. A learned potential proposed the structures, r²SCAN+rVV10 converged them, and any other method is a single point on those. This sort of step hasn't been checked against measurements. Where 17 of our saddles' energies from the gas were set against experiments, mostly for small molecules on silicon and metals, r²SCAN+rVV10 was off by 0.38 eV on average (70% of their mean size), and too low in 16. On the same structures the error was 0.30 eV (55%) in rev-vdW-DF2, 0.28 eV (51%) in RPBE. RPBE has no dispersion term, so can put a state that dispersion binds, as it does a large adsorbed molecule, far too high. The methods' agreement is therefore also counted without it."], "members": [{"member": "(001)-c(4×4)α", "note": "Its own record lists a doubt. It opens a bond of the surface's as it binds.", "r²SCAN+rVV10": -1.13, "HSE06-D3(BJ)": -1.42, "rev-vdW-DF2": -0.88, "RPBE": -0.34}, {"member": "(001)-c(4×4)β", "note": "Its own record lists a doubt. It opens a bond of the surface's as it binds.", "r²SCAN+rVV10": -1.02, "HSE06-D3(BJ)": -1.21, "rev-vdW-DF2": -0.54, "RPBE": 0.02}, {"member": "(001)-β2(2×4)", "note": "Its own record lists a doubt. It opens a bond of the surface's as it binds.", "r²SCAN+rVV10": -2.25, "HSE06-D3(BJ)": -2.43, "rev-vdW-DF2": -1.65, "RPBE": -0.82, "ωB97M-V": -2.28}, {"member": "(110)", "r²SCAN+rVV10": -1.61, "HSE06-D3(BJ)": -1.73, "rev-vdW-DF2": -1.3, "RPBE": -0.51, "ωB97M-V": -1.42}, {"member": "(111)A-2×2", "r²SCAN+rVV10": -0.65, "HSE06-D3(BJ)": -0.83, "rev-vdW-DF2": -0.5, "RPBE": 0.0, "ωB97M-V": -0.58}, {"member": "(111)B-2×2", "note": "Its own record lists a doubt. It opens a bond of the surface's as it binds.", "r²SCAN+rVV10": -0.98, "HSE06-D3(BJ)": -1.18, "rev-vdW-DF2": -0.59, "RPBE": -0.01, "ωB97M-V": -0.87}], "agreement": {"margin": 0.03, "all methods but RPBE": {"on_each_member's_sign": {"agree": 6, "disagree": 0}, "on_each_pair's_order": {"agree": 14, "disagree": 1}}, "all methods": {"on_each_member's_sign": {"agree": 3, "disagree": 0, "too_close_to_tell": 3}, "on_each_pair's_order": {"agree": 12, "disagree": 1, "too_close_to_tell": 2}}, "HSE06-D3(BJ) against r²SCAN+rVV10": {"on_each_member's_sign": {"agree": 6, "disagree": 0}, "on_each_pair's_order": {"agree": 14, "disagree": 0, "too_close_to_tell": 1}, "mean_difference": -0.193, "mean_absolute_difference_as_percent_of_the_mean_size": 15.2, "mean_absolute_difference_in_changes_between_members_as_percent_of_their_mean_size": 9.2}, "rev-vdW-DF2 against r²SCAN+rVV10": {"on_each_member's_sign": {"agree": 6, "disagree": 0}, "on_each_pair's_order": {"agree": 14, "disagree": 1}, "mean_difference": 0.363, "mean_absolute_difference_as_percent_of_the_mean_size": 28.5, "mean_absolute_difference_in_changes_between_members_as_percent_of_their_mean_size": 30.2}, "ωB97M-V against r²SCAN+rVV10": {"on_each_member's_sign": {"agree": 4, "disagree": 0}, "on_each_pair's_order": {"agree": 6, "disagree": 0}, "mean_difference": 0.085, "mean_absolute_difference_as_percent_of_the_mean_size": 7.3, "mean_absolute_difference_in_changes_between_members_as_percent_of_their_mean_size": 12.9}, "RPBE against r²SCAN+rVV10": {"on_each_member's_sign": {"agree": 3, "disagree": 0, "too_close_to_tell": 3}, "on_each_pair's_order": {"agree": 12, "disagree": 0, "too_close_to_tell": 3}, "mean_difference": 0.997, "mean_absolute_difference_as_percent_of_the_mean_size": 78.3, "mean_absolute_difference_in_changes_between_members_as_percent_of_their_mean_size": 49.0}}}]}